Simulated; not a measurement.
{"formula": "C7H5NOS", "space_group": "P-1", "property": "relaxed structure and formation energy", "method": {"name": "r²SCAN+rVV10", "program": "dft", "known_error": "On molecular and organic crystals with hydrogen in our tests, none with a Hubbard U, it put 14 formation energies 0.1 eV per atom below their measured enthalpies, and made volumes 5% too small, on average. Its competing phases and elements may have used any of our builds. Put on one zero, their energies agreed within 0.13 meV per atom in nine of ten, but about one magnetic run in fifty ended in another state."}, "notes": ["The hull is built from a list of measured and predicted phases of these elements, in the same method. Most of those were relaxed by a learned potential and then loosely by DFT, which in a few left the potential's cell as it was.", "The formation energy leaves out zero-point energy, which matters with so much hydrogen, and in our tests those of compounds rich in N–H bonds lay 0.06 to 0.19 eV per atom below their measured enthalpies.", "The cohesive energy is relative to free atoms, and not to free molecules.", "An organic compound can lie far above the hull and still keep, since its bonds change only over high barriers.", "The groups are judged by their atoms' distances, and leave out bonds to metals.", "A label such as C1 counts that element's sites, in the structure's order.", "The formation energy is relative to graphite, H₂ molecules, O₂ molecules, N₂ molecules and orthorhombic S₈.", "Our list of phases has no other structure of this formula, so none was compared.", "In a crystal of molecules, the gap in r²SCAN+rVV10 was typically 35 to 45% narrower than by G₀W₀ in our tests."], "values": {"formation_energy_eV_per_atom": -0.113, "energy_above_hull_meV_per_atom": 216, "cohesive_energy_eV_per_atom": 5.2, "band_gap_eV": 2.91, "gap_is_direct": true, "least_direct_gap_eV": 2.91, "density_g_per_cm3": 1.6, "volume_Å3_per_atom": 10.45, "magnetic_order": "none", "covalent_groups_of_non_metals_per_formula_unit": {"C7H5NOS": 1}, "dimensions_of_bonding": 0, "is_polar": false, "nearest_neighbours_Å": {"H–N": 1.04, "C–H": 1.08, "C–O": 1.25, "C–C": 1.38, "N–S": 1.69}, "neighbours": {"C1 and C13": "2 C at 1.39 to 1.40 Å (121° apart) and 1 S at 1.73 Å", "C2, C4, C5, C6, C9, C10, C11 and C14": "1 H at 1.08 Å and 2 C at 1.38 to 1.41 Å (C–C–C 118 to 122°)", "C3 and C12": "3 C at 1.39 to 1.46 Å", "C7 and C8": "1 O at 1.25 Å, 1 N at 1.36 Å and 1 C at 1.45 to 1.46 Å", "H1, H2, H4, H5, H6, H7, H8 and H9": "1 C at 1.08 Å", "H3 and H10": "1 N at 1.04 to 1.05 Å, facing 1 O at 1.69 Å (N–H···O 174 to 176°)", "O1 and O2": "1 C at 1.25 Å", "N1 and N2": "1 H at 1.04 to 1.05 Å, 1 C at 1.36 Å and 1 S at 1.69 Å (C–N–S 116 to 117°)", "S1 and S2": "1 N at 1.69 Å and 1 C at 1.73 Å (N–S–C 91°)"}, "lowest_mixture_of_other_formulas": [{"formula": "C", "share_of_atoms": 0.456}, {"formula": "(NH4)2CO3·H2O", "space_group": "Pnma", "share_of_atoms": 0.189, "formation_energy_eV_per_atom": -0.855, "structure_is_from": "OQMD"}, {"formula": "(NH4)2S5", "space_group": "P2_1/c", "share_of_atoms": 0.167, "formation_energy_eV_per_atom": -0.3, "structure_is_from": "the Materials Project"}, {"formula": "(NH4)2S", "space_group": "Fm-3m", "share_of_atoms": 0.122, "formation_energy_eV_per_atom": -0.377, "structure_is_from": "OQMD"}, {"formula": "H2O", "space_group": "R-3", "share_of_atoms": 0.067, "formation_energy_eV_per_atom": -1.067, "structure_is_from": "the Materials Project"}], "energy_above_that_mixture_meV_per_atom": 216}, "structure": {"cell": {"a": 6.853, "b": 7.898, "c": 11.899, "alpha": 100.39, "beta": 93.13, "gamma": 96.92}, "sites": [["C", "2i", 0.0133, 0.0059, 0.1783], ["C", "2i", 0.0256, 0.7278, 0.0549], ["C", "2i", 0.0729, 0.1298, 0.9093], ["C", "2i", 0.1976, 0.0013, 0.2326], ["C", "2i", 0.2087, 0.7221, 0.1081], ["C", "2i", 0.2078, 0.3204, 0.6959], ["C", "2i", 0.2373, 0.5204, 0.4123], ["C", "2i", 0.2663, 0.1017, 0.9533], ["C", "2i", 0.2749, 0.231, 0.5976], ["C", "2i", 0.293, 0.8582, 0.1966], ["C", "2i", 0.3265, 0.4607, 0.7669], ["C", "2i", 0.423, 0.5645, 0.3644], ["C", "2i", 0.4637, 0.288, 0.5697], ["C", "2i", 0.4902, 0.4786, 0.2639], ["H", "2i", 0.0429, 0.3735, 0.0147], ["H", "2i", 0.0607, 0.2807, 0.7187], ["H", "2i", 0.0976, 0.6355, 0.5551], ["H", "2i", 0.1837, 0.1213, 0.5442], ["H", "2i", 0.2639, 0.1081, 0.2992], ["H", "2i", 0.2899, 0.6139, 0.0816], ["H", "2i", 0.2723, 0.522, 0.8459], ["H", "2i", 0.3979, 0.3691, 0.2105], ["H", "2i", 0.4373, 0.8522, 0.2367], ["H", "2i", 0.4321, 0.8912, 0.9197], ["O", "2i", 0.1119, 0.3909, 0.3772], ["O", "2i", 0.3773, 0.1989, 0.0312], ["N", "2i", 0.219, 0.6429, 0.506], ["N", "2i", 0.3114, 0.9489, 0.8946], ["S", "2i", 0.1369, 0.8324, 0.7948], ["S", "2i", 0.4107, 0.8038, 0.5435]], "relaxed_in": "r²SCAN+rVV10", "before_relaxation": {"source": "a measured one from the Crystallography Open Database", "space_group": "P-1", "cell": {"a": 6.907, "b": 8.036, "c": 12.211, "alpha": 101.66, "beta": 92.96, "gamma": 96.79}, "sites": [["C", "2i", 0.0087, 0.009, 0.1777], ["C", "2i", 0.0224, 0.7333, 0.0566], ["C", "2i", 0.0748, 0.1253, 0.9086], ["C", "2i", 0.1901, 0.0049, 0.2332], ["C", "2i", 0.2021, 0.7282, 0.1104], ["C", "2i", 0.2206, 0.319, 0.6971], ["C", "2i", 0.2345, 0.5216, 0.4132], ["C", "2i", 0.2666, 0.0974, 0.9535], ["C", "2i", 0.2839, 0.2323, 0.5983], ["C", "2i", 0.2835, 0.8635, 0.1978], ["C", "2i", 0.3401, 0.4584, 0.7668], ["C", "2i", 0.4175, 0.5658, 0.3652], ["C", "2i", 0.4692, 0.2907, 0.5696], ["C", "2i", 0.4813, 0.4816, 0.2643], ["H", "2i", 0.0335, 0.3579, 0.0029], ["H", "2i", 0.0943, 0.2838, 0.7182], ["H", "2i", 0.118, 0.6353, 0.5476], ["H", "2i", 0.2045, 0.1368, 0.552], ["H", "2i", 0.2464, 0.0959, 0.2927], ["H", "2i", 0.2706, 0.6326, 0.088], ["H", "2i", 0.2965, 0.5115, 0.8362], ["H", "2i", 0.4028, 0.3852, 0.2185], ["H", "2i", 0.407, 0.8576, 0.2338], ["H", "2i", 0.4233, 0.9093, 0.9098], ["O", "2i", 0.1094, 0.3947, 0.377], ["O", "2i", 0.3741, 0.1943, 0.031], ["N", "2i", 0.2206, 0.6401, 0.508], ["N", "2i", 0.3112, 0.9457, 0.896], ["S", "2i", 0.1402, 0.8294, 0.7961], ["S", "2i", 0.4121, 0.7977, 0.5459]]}}, "measured": ["Measured at 173 K: a = 6.907 Å, b = 8.036 Å, c = 12.211 Å, α = 101.66°, β = 92.96° and γ = 96.79° (Journal of Organic Chemistry, 2012; COD 4027156). The relaxed volume is 4.6% smaller. In the measured cell, the relaxed fractional coordinates put every atom but H within 0.10 Å of its measured place, and every H within 0.24 Å. A measured place of H is often rough, above all where it was found with X-rays, which hardly see H and put it too near the atom that it is bonded to."], "notes_on_the_results": {"notes": ["DFT reaches this structure both by itself and after a learned potential has taken the relaxation's first steps. No distortion of lower symmetry was looked for, except any that an order of spins or orbitals brings, so the crystal may be unstable against one.", "The strongest bonds, judged by their lengths, form separate C₇H₅ONS groups, and the shortest contact between those is H–O at 1.69 Å. Between atoms other than H it is O–N at 2.73 Å.", "No moments survive from a start with parallel spins.", "The band gap is direct, at the zone-boundary point k = (0, 0, 0.5). Here k is in the reciprocal axes of the conventional cell."]}, "run_times": {"relaxation_and_ground_state": ["The learned potential PET-MAD, first guess at the structure, which DFT may not use (60 atoms): 42 s on 4 vCPUs (AMD EPYC).", "r²SCAN+rVV10 single point, 2 runs (60 atoms, 18 k-points, spin-polarised): 9 to 27 s each on 16 vCPUs.", "r²SCAN+rVV10 relaxation, 5 runs (60 atoms): from 23 s (12 k-points, 9 steps) to 45 s (18 k-points, 12 steps) on 16 vCPUs (Intel Xeon), summing to 2.7 min.", "r²SCAN+rVV10 single point with band energies, 2 runs (60 atoms, 18 k-points): 11 s (bands at 24 k-points) and 15 s (bands at 94 k-points) on 16 vCPUs.", "Together these used 62 vCPU-minutes."]}}